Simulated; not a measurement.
{"formula": "CuAlHfS4", "space_group": "Imma", "property": "phonon spectrum", "method": {"name": "harmonic phonons by finite displacements in r²SCAN", "program": "The DFT code for the forces and phonopy 4.13 for the interpolation, with our own scripts for the force constants and sums", "known_error": "In our tests of r²SCAN on insulators without moments, the highest optical frequency at Γ, without any longitudinal shift, was typically 1.3% from the measured one (91 crystals) and the entropy at 298 K 1.2% (62), with nine in ten within about 6 and 4%, but one soft polar mode was 30% too low."}, "notes": ["The force constants are from frozen waves at 5 distinct wavevectors, on a superlattice that is at least 14 Å across.", "The LO–TO splitting is from Born charges and ε∞ found by perturbation theory with r²SCAN.", "The optical frequencies at Γ are without the shift of the longitudinal modes.", "The sums over the modes are given whether or not the crystal survives to each temperature, and leave out anharmonicity and thermal expansion.", "An instability between the calculated wavevectors could be missed, as could a weak one to a uniform strain.", "The Debye temperature is that of a Debye spectrum with the same mean frequency, and can lie far from the usual one, which rests on the sound waves.", "The dispersion's lines are in the reciprocal axes of the conventional cell, and run from Γ up to the wave that doubles the primitive cell. A point with * is interpolated, which is least sure for the lowest branches, and can make a real mode imaginary. At ζ = 0 the longitudinal modes have their shift for that direction.", "Wavevectors q are in the reciprocal axes of the conventional cell.", "The values leave out spin–orbit coupling.", "The remaining notes are on the crystal's structure and ground state.", "r²SCAN puts Cu's and Ag's filled d levels too high, so such a compound's gap is typically 0.6 to 1.1 eV too narrow, and can close."], "values": {"has_imaginary_modes": false, "highest_frequency_cm-1": 419, "optical_frequencies_at_gamma_cm-1": [55, 58, 70, 87, 92, 109, 109, 109, 110, 111, 163, 170, 173, 180, 193, 202, 209, 222, 224, 226, 228, 261, 270, 275, 283, 291, 292, 297, 305, 306, 311, 329, 336, 341, 357, 378, 391, 395, 398], "highest_longitudinal_frequency_at_gamma_cm-1": 417, "frequencies_at_zone_boundary_cm-1": {"q = (1/2, 0, 1/2)": [37, 45, 60, 70, 84, 88, 89, 92, 101, 102, 115, 142, 174, 174, 181, 185, 186, 199, 201, 205, 213, 225, 236, 243, 246, 264, 266, 283, 287, 291, 305, 306, 333, 334, 346, 348, 350, 356, 357, 370, 384, 403], "q = (0, 0, 1)": [41, 61, 64, 68, 84, 87, 108, 108, 110, 117, 120, 132, 156, 178, 180, 189, 194, 196, 198, 199, 219, 227, 227, 252, 266, 272, 277, 278, 292, 295, 301, 308, 322, 326, 334, 338, 349, 349, 370, 377, 384, 396], "q = (0, 1/2, 1/2)": [52, 55, 59, 61, 87, 89, 97, 106, 109, 110, 124, 126, 129, 170, 177, 185, 186, 201, 202, 209, 222, 235, 235, 264, 270, 274, 278, 287, 287, 295, 296, 301, 305, 323, 333, 339, 345, 348, 377, 379, 385, 419], "q = (1/2, 1/2, 0)": [63, 63, 66, 66, 88, 88, 99, 99, 111, 111, 121, 121, 174, 174, 177, 177, 193, 193, 201, 201, 234, 234, 249, 249, 263, 263, 280, 280, 290, 290, 305, 305, 329, 329, 343, 343, 358, 358, 368, 368, 376, 376]}, "dispersion_cm-1": {"(ζ, 0, 0)": {"ζ = 0": [0, 0, 0, 55, 58, 70, 92, 92, 109, 109, 110, 110, 111, 163, 170, 173, 180, 196, 202, 209, 222, 226, 228, 232, 261, 270, 275, 283, 291, 292, 297, 306, 311, 329, 329, 336, 357, 375, 378, 391, 395, 398], "ζ = 1/2*": [36, 63, 66, 67, 76, 82, 92, 97, 101, 102, 116, 135, 175, 176, 177, 180, 191, 192, 206, 206, 217, 229, 236, 241, 249, 266, 267, 278, 293, 294, 299, 314, 321, 332, 348, 350, 352, 357, 359, 373, 380, 398], "ζ = 1": [41, 61, 64, 68, 84, 87, 108, 108, 110, 117, 120, 132, 156, 178, 180, 189, 194, 196, 198, 199, 219, 227, 227, 252, 266, 272, 277, 278, 292, 295, 301, 308, 322, 326, 334, 338, 349, 349, 370, 377, 384, 396]}, "(0, ζ, 0)": {"ζ = 0": [0, 0, 0, 56, 58, 80, 87, 92, 109, 109, 109, 110, 111, 163, 173, 180, 193, 201, 202, 209, 224, 226, 228, 245, 261, 270, 283, 291, 292, 297, 303, 305, 306, 311, 329, 336, 341, 357, 378, 395, 398, 417], "ζ = 1/2*": [52, 59, 59, 67, 90, 92, 96, 108, 110, 115, 116, 119, 123, 171, 176, 191, 192, 193, 204, 217, 224, 225, 238, 264, 268, 273, 274, 284, 287, 298, 301, 305, 316, 325, 329, 334, 334, 354, 377, 384, 385, 413], "ζ = 1": [41, 61, 64, 68, 84, 87, 108, 108, 110, 117, 120, 132, 156, 178, 180, 189, 194, 196, 198, 199, 219, 227, 227, 252, 266, 272, 277, 278, 292, 295, 301, 308, 322, 326, 334, 338, 349, 349, 370, 377, 384, 396]}, "(0, 0, ζ)": {"ζ = 0": [0, 0, 0, 55, 58, 70, 87, 97, 109, 109, 109, 110, 111, 163, 170, 180, 193, 193, 202, 209, 222, 224, 226, 251, 261, 270, 275, 286, 291, 292, 297, 305, 306, 329, 336, 341, 351, 357, 388, 391, 398, 398], "ζ = 1/2*": [36, 46, 60, 62, 70, 75, 96, 101, 107, 113, 114, 121, 128, 170, 177, 190, 191, 197, 200, 210, 220, 220, 228, 250, 263, 274, 279, 284, 285, 297, 303, 303, 307, 325, 338, 341, 351, 352, 378, 387, 388, 401], "ζ = 1": [41, 61, 64, 68, 84, 87, 108, 108, 110, 117, 120, 132, 156, 178, 180, 189, 194, 196, 198, 199, 219, 227, 227, 252, 266, 272, 277, 278, 292, 295, 301, 308, 322, 326, 334, 338, 349, 349, 370, 377, 384, 396]}}, "density_of_states": {"bin_width_cm-1": 25, "percent_of_modes": [0, 2, 8, 7, 10, 3, 3, 10, 7, 6, 7, 9, 6, 8, 6, 6, 1]}, "mean_frequency_cm-1": 222, "mean_frequency_by_element_cm-1": {"Cu": 121, "Al": 252, "Hf": 105, "S": 268}, "debye_temperature_of_the_mean_frequency_K": 425, "widest_gap_cm-1": 0, "zero_point_energy_meV_per_atom": 41.2, "vibrational_free_energy_meV_per_atom": {"50 K": 41, "100 K": 38, "200 K": 23, "298 K": -2, "600 K": -119, "1000 K": -333}, "vibrational_entropy_J_per_K_mol_atoms": {"50 K": 2.8, "100 K": 8.7, "200 K": 19.9, "298 K": 28.4, "600 K": 44.8, "1000 K": 57.3}, "isochoric_heat_capacity_J_per_K_mol_atoms": {"50 K": 5.3, "100 K": 12.3, "200 K": 19.8, "298 K": 22.3, "600 K": 24.2, "1000 K": 24.7}, "isochoric_specific_heat_at_298_K_J_per_g_K": 0.393, "mean_on_site_force_constant_N_per_m": {"Cu": 64, "Al": 114, "Hf": 177, "S": 148}, "rms_displacement_along_one_axis_at_298_K_Å": {"Cu": 0.107, "Al": 0.094, "Hf": 0.093, "S": 0.083}, "rms_displacement_along_one_axis_at_0_K_Å": {"Cu": 0.05, "Al": 0.055, "Hf": 0.035, "S": 0.048}, "rms_displacement_by_axis_at_298_K_Å": {"Cu": {"a": 0.105, "b": 0.107, "c": 0.109}, "Al": {"a": 0.085, "b": 0.092, "c": 0.104}, "Hf": {"a": 0.096, "b": 0.086, "c": 0.096}, "S": {"a": 0.08, "b": 0.084, "c": 0.085}}}, "structure": {"cell": {"a": 7.129, "b": 7.208, "c": 10.253}, "sites": [["Cu", "4e", 0, 0.25, 0.6332], ["Al", "4c", 0.25, 0.25, 0.25], ["Hf", "4a", 0, 0, 0], ["S", "8h", 0, 0.0218, 0.2481], ["S", "8i", 0.2486, 0.25, 0.0067]], "relaxed_in": "r²SCAN", "starting_structure": "a calculated one from the Alexandria database"}, "ground_state": {"method": "r²SCAN", "program": "dft", "energy_above_hull_meV_per_atom": 40, "magnetic_order": "none"}, "notes_on_the_results": {"notes": ["The zone's boundary is listed only where a wave doubles the cell. The softest mode there has 82% of its kinetic energy on Hf and 14% on S, and moves the atoms mostly along b. Hf moves furthest.", "The spectrum has no gap wider than 6 cm⁻¹."]}, "run_times": {"this_property": ["r²SCAN single point (14 atoms, 6×6×6 k-mesh): 32 s on 4 vCPUs (AMD EPYC).", "r²SCAN single point, 64 runs: from 22 s (14 atoms, 6×6×6 k-mesh) to 61 s (28 atoms, 108 k-points) on 16 vCPUs (AMD EPYC), summing to 46 min.", "r²SCAN DFPT permittivity and Born charges with their ground state (14 atoms, 144 k-points, further k-points of its own for the field's response): 79 s on 16 vCPUs (AMD EPYC).", "phonopy, phonon spectrum and thermal properties from given force constants (14 atoms): 4 s on 4 vCPUs (AMD EPYC).", "phonopy, phonon density of states from given force constants (14 atoms): 3 s on 4 vCPUs (AMD EPYC).", "phonopy, phonon dispersion from given force constants (14 atoms): 2 s on 4 vCPUs (AMD EPYC).", "Together these used 13 vCPU-hours."]}}